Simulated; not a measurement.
{"material": "amorphous Hf₅₃Al₃₉Ta₈ oxide", "family": "amorphous high-κ oxides", "design": {"base": "Hf", "second": "Ta", "second_percent": 8, "third": "Al", "third_percent": 39, "fourth": null, "fourth_percent": 0, "nitrogen": 0}, "nominal_atomic_percent": {"Al": 13.71, "Hf": 18.63, "O": 64.85, "Ta": 2.81}, "method": "The learned potential PET-MAD-S 1.6 cooled 6 melts of about 97 atoms (starting temperature 3700 to 4400 K) at 81 to 98 K/ps, with its pressure corrected to DFT's, to 45% of their starting temperature, and then to 300 K in a few ps. r²SCAN+rVV10 then relaxed each glass's atoms and volume at 0 K. Springs kept the hot anions from pairing. So fast a quench leaves more disorder than a real glass has, and the composition may really crystallise or unmix. VASP then calculated the cells in r²SCAN+rVV10 at one k-point, without spin. A cell counts as relaxed if no force is over 0.15 eV/Å. A learned potential proposes how the ions follow a strain or a field, and directions in which it slides are pinned. That can leave one cell's modulus a fifth too high. The moduli are Voigt's averages, an upper bound. Neighbours are counted within 1.32 times the cation's usual distance to its three nearest anions, and their means are over the cations. The mean bond length averages each kind of bond's median. The formation energy is from the elements' crystals and molecules, whose runs had their own cutoff and k-meshes, with no correction. The electrons' responses are plain r²SCAN's. The spectrum is of independent electrons on a finer mesh, with the empty bands raised by HSE06's shift. Tauc's line is fitted where α is 30,000 to 200,000 per cm, and no gap is given where it ends well below the cells' lowest transitions. The index is at 633 nm, from ε∞ in a finite field, with that spectrum's dispersion.", "check_against_measurements": {"summary": "Against measurements on dense films and bulk glasses of oxides and oxynitrides, this method's mean error, and its root-mean-square error in a change, were: density 1% low and 5% (45 cases); Young's modulus 18% low and 21% (29 cases); index 1% high and 3% (34 cases); dielectric constant κ 3% low and 37% (76 cases); Tauc gap 13% low and 23% (31 cases, and 1 with no value). Over amorphous materials of all sorts, they were 1% high and 2% for 50 bond lengths, and 1% high and 13% for 53 coordination numbers. No formation energy or thermal conductivity was compared.", "properties": {"density": {"bar": "met", "least_change_taken_as_resolved": "12%"}, "Young's modulus": {"bar": "missed, with an error in a change of 21% (23% among films), against a bar of 11% and 64% for predicting no change", "least_change_taken_as_resolved": "26%"}, "refractive index": {"bar": "missed, with an error in a change of 4.1% among films, against a bar of 3.5% and 19% for predicting no change", "least_change_taken_as_resolved": "7%"}, "dielectric constant κ": {"bar": "missed, with an error in a change of 37% (45% among films), against a bar of 15% and 90% for predicting no change", "least_change_taken_as_resolved": "57%"}, "Tauc gap": {"bar": "missed, with an error in a change of 23%, against a bar of 9% and 39% for predicting no change", "least_change_taken_as_resolved": "26%"}, "mean bond length": {"bar": "missed, with an error in a change of 2.7% among films, against a bar of 2% and 22% for predicting no change", "least_change_taken_as_resolved": "4%"}, "mean coordination number": {"bar": "missed, with an error in a change of 13% (15% among films), against a bar of 10% and 69% for predicting no change", "least_change_taken_as_resolved": "17%"}}}, "density_g_per_cm3": {"mean": 7.333, "standard_error": 0.099, "cells": 6}, "youngs_modulus_gpa": {"mean": 152.487, "standard_error": 5.925, "cells": 6}, "refractive_index": {"mean": 1.953, "standard_error": 0.012, "cells": 4}, "static_dielectric_constant": {"mean": 14.676, "standard_error": 0.446, "cells": 4}, "tauc_gap_ev": {"mean": 5.27, "standard_error": 0.117, "cells": 4}, "mean_coordination": {"mean": 5.698, "standard_error": 0.076, "cells": 6}, "mean_bond_length_angstrom": {"mean": 2.004, "standard_error": 0.005, "cells": 6}, "formation_energy_ev_per_atom": {"mean": -3.481, "standard_error": 0.012, "cells": 6}, "reuss_lower_bound_on_youngs_modulus_gpa": 140.719, "neighbours": {"Al": {"O": {"number": 4.688, "median_distance_angstrom": 1.812}}, "Hf": {"O": {"number": 6.404, "median_distance_angstrom": 2.11}}, "O": {"Al": {"number": 0.992, "median_distance_angstrom": 1.812}, "Hf": {"number": 1.847, "median_distance_angstrom": 2.11}, "Ta": {"number": 0.251, "median_distance_angstrom": 1.99}}, "Ta": {"O": {"number": 5.938, "median_distance_angstrom": 1.99}}}, "spectrum": {"note": "Near and below the gap it includes the defect states that so fast a quench leaves.", "photon_energy_ev": [4.3, 4.8, 5.3, 5.8, 6.3, 6.8, 7.3, 7.8, 8.3], "epsilon_2": [0.0, 0.005, 0.034, 0.276, 0.894, 1.827, 2.826, 3.603, 4.14]}, "notes_on_the_results": {"remarks": ["HSE06's highest filled and lowest empty levels at Γ, which may be a defect's, lie 5.16, 5.39, 4.89, 4.74 eV apart in the cells. It puts the six levels on each side of the gap 1.13 eV further apart, on average, than r²SCAN does.", "Tauc's line is fitted to the cells' mean r²SCAN spectrum of independent electrons, raised by that much, where α is 30,000 to 200,000 cm⁻¹. α first reaches 10,000 cm⁻¹ at 5.45 eV and 100,000 cm⁻¹ at 6.25 eV.", "The cells' own indices are 1.927, 1.968, 1.937, 1.979, and those cells' mean density is 7.262 g/cm³."]}, "run_times": ["melt and quench on the learned potential PET-MAD-S 1.6 (with VASP's single points, to correct its pressure), 6 runs (96 to 99 atoms): 7,318 to 7,772 s each on 4 vCPUs (AMD EPYC).", "r²SCAN+rVV10 relaxation in VASP, 6 runs (96 to 99 atoms): 387 to 866 s each on 16 vCPUs (AMD EPYC, Intel Xeon).", "r²SCAN response to a field in VASP, 4 runs (97 to 99 atoms): 1,271 to 2,284 s each on 16 vCPUs (AMD EPYC).", "r²SCAN+rVV10 force constants in VASP, 4 runs (97 to 99 atoms): 523 to 654 s each on 16 vCPUs (AMD EPYC).", "r²SCAN+rVV10 elastic constants in VASP, 6 runs (96 to 99 atoms): 820 to 1,415 s each on 16 vCPUs (AMD EPYC, Intel Xeon).", "HSE06 levels in VASP, 4 runs (97 to 99 atoms): 183 to 294 s each on 16 vCPUs (AMD EPYC).", "r²SCAN optical spectrum in VASP, 4 runs (97 to 99 atoms): 553 to 834 s each on 16 vCPUs (AMD EPYC)."]}